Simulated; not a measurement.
{"formula": "C6H6NNaO3S", "space_group": "P2_1/c", "property": "point defect", "of": {"defect": "C vacancy", "site": ["C", "4e", 0.4204, 0.5002, 0.8051]}, "method": {"name": "DD-RSH-CAM supercell at one k-point, with the atoms held where r²SCAN+rVV10 left them after a search in PBEsol, and corrected for its size", "program": "VASP 6.6.1, with our DFT code for the band gap and the permittivities, and pydefect 0.10.1 for the correction"}, "notes": ["VASP then ran DD-RSH-CAM on four of the defect's structures and on the perfect cell, with the atoms held. Those are the states that were stable in r²SCAN or might become so, and the hybrid hasn't tested any other charge. The valence-band top is the perfect cell's highest level, moved by r²SCAN's step from its k-point to the true top, and the gap of 6.0 eV is DD-RSH-CAM's by our DFT code. DD-RSH-CAM's share of exact exchange falls from 100% at short range to 38% at long range, which is the inverse of the crystal's electronic permittivity, and is half way between at 0.4 Å.", "Only the nearest neighbours are listed, so longer bonds may be left out.", "The remaining notes are on the crystal's structure and ground state.", "The gap in r²SCAN+rVV10 is typically 20 to 30% too narrow, by our tests."], "caution": "Some of these results are doubtful; see the notes after them.", "structure": {"cell": {"a": 13.812, "b": 4.894, "c": 11.263, "beta": 98.41}, "sites": [["Na", "4e", 0.054, 0.0163, 0.134], ["C", "4e", 0.2431, 0.4999, 0.8924], ["C", "4e", 0.2557, 0.1759, 0.2969], ["C", "4e", 0.3188, 0.6688, 0.9445], ["C", "4e", 0.3456, 0.1692, 0.2533], ["C", "4e", 0.4081, 0.6682, 0.9017], ["C", "4e", 0.4204, 0.5002, 0.8051], ["O", "4e", 0.0653, 0.6667, 0.8329], ["O", "4e", 0.0888, 0.242, 0.4555], ["O", "4e", 0.1391, 0.7015, 0.043], ["N", "4e", 0.1799, 0.1629, 0.7434], ["H", "4e", 0.1373, 0.0795, 0.7999], ["H", "4e", 0.1965, 0.0245, 0.6826], ["H", "4e", 0.3061, 0.6973, 0.5174], ["H", "4e", 0.3556, 0.1982, 0.6787], ["H", "4e", 0.4673, 0.7027, 0.443], ["H", "4e", 0.4896, 0.4985, 0.7703], ["S", "4e", 0.1257, 0.5327, 0.9353]], "relaxed_in": "r²SCAN+rVV10", "starting_structure": "a measured one from the Crystallography Open Database"}, "values": {"host_band_gap_eV": 5.96, "stable_charges": null, "transition_levels": [{"charges": "+1/0", "above_valence_band_eV": 0.78, "below_conduction_band_eV": 5.18}, {"charges": "0/-2", "above_valence_band_eV": null, "below_conduction_band_eV": null}]}, "ground_state": {"method": "r²SCAN+rVV10", "program": "our DFT code", "energy_above_hull_meV_per_atom": 165, "magnetic_order": "none"}, "notes_on_the_results": {"notes": ["Charges from +2 to −2 were calculated, in a supercell of 144 atoms whose images lie 9.8 Å apart. There, at one mean-value k-point, away from Γ, VASP relaxed ten defect structures with PBEsol, and then, with r²SCAN+rVV10, the best at each charge that the defect held. A relaxation stops, often at its first step in the second functional, once it is predicted to gain under 4 meV more in the first or 8 meV in the second, and that gain is counted. One that runs out of steps may have up to 50 meV left. The size correction (after Kumagai and Oba) uses a static permittivity of 3.8 to 4.6 by axis. Of two sites it is on the one that is lowest at a charge of 0, by 0.00 eV in PBEsol. Its other charges were started only there, and on another site its levels may differ. Of the six sites that C has, only three were calculated.", "The study in r²SCAN has these doubts. At a charge of −2, but for the move of the conduction-band bottom to HSE06's, electrons are bound hardly more deeply than in the perfect crystal, if at all, and may lie on the host. So that charge isn't counted. Whether a charge more negative than 0 is stable isn't known, since that turns on an energy that this method can't give. The hybrid ran only on its structures, so a level beside a charge of −2 isn't settled here either.", "As the Fermi level rises through the gap, the defect's charge seems to go from +1 to 0, then −2. (+1/0) lies 0.78 eV above the valence-band top and 5.18 eV below the conduction-band bottom. (0/−2) isn't settled, and came out 4.99 eV above the valence-band top and 0.97 eV below the conduction-band bottom. It takes more than one electron at once (negative U), and there the charge −1 lies 0.46 eV higher.", "Counting from the valence-band top, the study from r²SCAN+rVV10's energies, in HSE06's gap of 4.1 eV, has (0/−2) at 3.79 eV. That puts (0/−2) 0.34 eV below HSE06's conduction-band bottom. Not all of that study's levels are settled.", "At a charge of 0, one H atom nearby moves 1.9 Å, into the empty site, and then has 1 C at 1.10 Å, while one other H atom moves 1.3 Å towards the site, and 3 atoms have between them formed 1 C–H bond of 1.10 Å and 1 C–C bond of 1.50 Å. At a charge of +1, with one unpaired electron and 71% of the atoms' spin on one C and one N, one H atom nearby moves 1.8 Å, into the empty site, and then has 1 C at 1.10 Å, while one other H atom moves 1.4 Å towards the site, and 3 atoms have between them formed 1 C–H bond of 1.10 Å and 1 C–C bond of 1.49 Å. At a charge of −2, one H atom nearby moves 1.7 Å away from the site, and then has 1 C at 1.11 Å, while one other H atom moves 1.0 Å towards the site, and 4 atoms have between them formed 1 C–H bond of 1.11 Å and 1 C–C bond of 1.43 Å.", "At a charge of +1, DD-RSH-CAM leaves a force of 2.7 eV/Å, net of any in the perfect cell, on an atom, so that state might gain up to some tenths of an eV by relaxing.", "It didn't settle on every site, so a lower one may have been missed.", "In the study in r²SCAN, the last hole at a charge of +1 is bound hardly more deeply, if at all, than one that traps itself in the perfect crystal, which gains 0.50 eV with its self-interaction avoided. So it may belong or pass to the host, and that charge may not be stable. In our tests on nine oxides of Zn, Cd or main-group metals, DD-RSH-CAM's gap was always wider than the measured one, by 0.7 eV on average. So this gap may be too wide, and levels may lie nearer one edge or both than is given.", "The remaining notes are on the crystal's structure and ground state.", "Its volume ends 5% smaller than in the measured structure from which it began. The calculation leaves out thermal and zero-point expansion."], "on_the_method": {"known_error": "This sort of defect wasn't checked systematically, but donors' levels deeper than 0.1 eV were 0.4 eV from measured ones on average, and anion vacancies' 0.2 eV."}}, "run_times": {"this_property": ["Our DFT code, r²SCAN DFPT permittivity and Born charges with their ground state (72 atoms, 12 k-points, further k-points of its own for the field's response): 42 s on 16 vCPUs (AMD EPYC).", "Our DFT code, RPA@r²SCAN dielectric matrix at one q-point with its ground state (72 atoms, 2 k-points, 3,142 empty bands, 100 eV screening cutoff): 6.9 min on 16 vCPUs (AMD EPYC).", "Our DFT code, DD-RSH-CAM single point (72 atoms, 8 k-points): 2.7 min on 32 vCPUs (Intel Xeon).", "Our DFT code, DD-RSH-CAM's screened stand-in single point with band energies (72 atoms, 8 k-points, bands at 5 k-points): 6.0 min on 32 vCPUs (Intel Xeon).", "Our DFT code, r²SCAN single point, 2 runs (72 atoms): 10 s (12 k-points) and 28 s (60 k-points) on 16 vCPUs (AMD EPYC).", "Our DFT code, r²SCAN single point with band energies, 3 runs (72 atoms): from 16 s (30 k-points, bands at 4 k-points) to 30 s (12 k-points, bands at 36 k-points) on 16 vCPUs (AMD EPYC), summing to 76 s.", "Our DFT code, HSE06 single point with band energies (72 atoms, 8 k-points, bands at 5 k-points): 3.6 min on 32 vCPUs (AMD EPYC).", "Our DFT code, r²SCAN DFPT Γ-point phonons, permittivity and Born charges with their ground state (72 atoms, 12 k-points, further k-points of its own for the field's response): 4.0 min on 16 vCPUs (AMD EPYC).", "pydefect, finite-size charge corrections, 14 runs: 2 to 4 s each on 4 vCPUs, summing to 41 s.", "Its runs, timed or not, include those on the perfect crystal, and the semilocal search for the defect's structures."]}}